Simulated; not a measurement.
{"formula": "BiBeF5", "space_group": "C2/c", "property": "band gap", "method": {"name": "HSE06, without phonons or spin–orbit coupling, but for the values that name the coupling", "program": "dft", "known_error": "In our tests on 56 compounds of Tl, Pb or Bi, HSE06 without spin–orbit coupling missed the measured gap by 0.5 eV on average, and was usually too wide."}, "notes": ["HSE06's band edges were sought on its k-mesh, at points where the ground state's bands lie at or near their edges, and where its own levels pointed to a narrower gap. So a place that symmetry doesn't fix is usually taken from those bands, and is only rough.", "The change that spin–orbit coupling makes to the gap is from HSE06 made self-consistent with it.", "In our tests on 16 gaps under 4 eV, HSE06 with the coupling was 0.2 eV narrower than measured on average, and it can be 1 eV narrower in an ionic crystal.", "Coordinates of k are in the reciprocal axes of the conventional cell."], "structure": {"cell": {"a": 8.34, "b": 7.389, "c": 8.183, "beta": 117.33}, "sites": [["Bi", "4c", 0.25, 0.25, 0], ["Be", "4e", 0, 0.1551, 0.25], ["F", "4e", 0, 0.6573, 0.25], ["F", "8f", 0.1044, 0.2738, 0.1752], ["F", "8f", 0.1358, 0.0331, 0.4091]], "relaxed_in": "r²SCAN", "starting_structure": "a calculated one from the Alexandria database"}, "values": {"band_gap_eV": 5.77, "gap_type": "indirect", "valence_top_at": "Γ", "conduction_bottom_at": "zone-boundary point k = (0.5, 0.5, −0.5)", "least_direct_gap_eV": 5.86, "least_direct_gap_at": "near k = (0, 0.47, 0)", "band_gap_with_spin_orbit_eV": 4.73, "gap_type_with_spin_orbit": "direct, or nearly so", "least_direct_gap_with_spin_orbit_eV": 4.73}, "ground_state": {"method": "r²SCAN", "program": "dft", "energy_above_hull_meV_per_atom": 83, "band_gap_eV": 4.94, "band_gap_with_spin_orbit_eV": 3.91, "magnetic_order": "none"}, "run_times": {"this_property": ["HSE06 single point with band energies, 2 runs (14 atoms): 8 s (30 k-points, bands at 6 k-points) and 11 s (18 k-points, bands at 3 k-points) on 16 vCPUs.", "HSE06+SOC single point with band energies (14 atoms, 18 k-points, bands at 3 k-points): 68 s on 16 vCPUs (Intel Xeon).", "Together these used 23 vCPU-minutes."]}}